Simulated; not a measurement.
{"formula": "MgBeSn2As4", "space_group": "I-4", "property": "point defect", "of": {"defect": "Sb on Sn's site", "site": ["Sn", "2b", 0, 0, 0.5]}, "method": {"name": "r²SCAN+rVV10 supercell at one k-point, searched from several starting structures in PBEsol, corrected for its size, and set against HSE06's band edges", "program": "VASP 6.6.1, with our DFT code for the band edges and the permittivity, and pydefect 0.10.1 for the correction"}, "notes": ["Charges from +1 to −1 were calculated, in a supercell of 48 atoms whose images lie 10.9 Å apart. There, at one mean-value k-point, away from Γ, VASP relaxed eleven defect structures with PBEsol, and then, with r²SCAN+rVV10, the best at each charge that the defect held. A relaxation stops, often at its first step in the second functional, once it is predicted to gain under 4 meV more in the first or 8 meV in the second, and that gain is counted. One that runs out of steps may have up to 50 meV left. The size correction (after Kumagai and Oba) uses a static permittivity of 13.0 to 13.3 by axis. Of two sites it is on the one that is lowest at a charge of +1, by 0.18 eV in PBEsol. Its other charges were started only there, and on another site its levels may differ.", "Only the nearest neighbours are listed, so longer bonds may be left out.", "The remaining notes are on the crystal's structure and ground state.", "With spin–orbit coupling a gap in r²SCAN+rVV10 is usually too narrow, so it needn't be nearer the real one than the gap without."], "caution": "The crystal's structure or ground state is in some doubt; see the notes after the results.", "values": {"host_band_gap_eV": 1.27, "stable_charges": [1, 0], "transition_levels": [{"charges": "+1/0", "above_valence_band_eV": 1.11, "below_conduction_band_eV": 0.16}], "formation_energy_with_fermi_level_at_valence_band_top_eV": {"+1": 0.07, "0": 1.18, "-1": 2.87}, "formation_energy_with_fermi_level_in_mid_gap_eV": 0.7, "growth_for_these_energies": {"favours_the_defect": "most", "chemical_potentials_from_elements_at_0_K_eV": {"Sb": 0.0, "Sn": -0.22}, "in_equilibrium_with": ["the phases into which the crystal would decompose, in its place", "elemental Sb", "solid MgSnAs₂ from the Materials Project", "solid Mg₃As₂ from the Materials Project", "solid MgAs₄ from the Materials Project"]}, "unpaired_electrons": {"+1": 0, "0": 1}, "capture_of_a_carrier": {"charge_before": 0, "captures": "hole", "zero_phonon_line_eV": 1.11, "relaxation_energy_eV": 0.17, "mean_phonon_energy_meV": 26, "huang_rhys_factor": 6.6, "classical_barrier_to_nonradiative_capture_eV": 1.29, "emission_peak_if_radiative_eV": 0.94, "emission_width_at_300_K_eV": 0.23}}, "structure": {"cell": {"a": 5.787, "c": 11.729}, "sites": [["Mg", "2a", 0, 0, 0], ["Be", "2c", 0, 0.5, 0.25], ["Sn", "2b", 0, 0, 0.5], ["Sn", "2d", 0, 0.5, 0.75], ["As", "8g", 0.2217, 0.273, 0.1341]], "relaxed_in": "r²SCAN+rVV10", "starting_structure": "a calculated one from the Open Quantum Materials Database"}, "ground_state": {"method": "r²SCAN+rVV10", "program": "our DFT code", "energy_above_hull_meV_per_atom": 23, "magnetic_order": "none"}, "notes_on_the_results": {"notes": ["Aligned by the mean electrostatic potential, HSE06's valence-band top lies 0.18 eV below r²SCAN+rVV10's, and its conduction-band bottom 0.17 eV above r²SCAN+rVV10's, whose gap is 0.91 eV with the supercell's settings. These values leave out spin–orbit coupling, which narrows the ground state's gap by 0.10 eV. Unless it is said below, a deep level stays put while those edges move, so its depth changes by that edge's shift.", "No negative state was found to be stable in the gap (though the crossing (0/−1) lies only 0.43 eV inside the conduction band).", "At a charge of +1, it has 4 As at 2.62 Å, where Sn had 4 As at 2.61 Å. At a charge of 0, with one unpaired electron and 77% of the atoms' spin on four As and one Sb, it has 4 As at 2.69 Å, where Sn had 4 As at 2.61 Å.", "At a charge of −1 it or the atoms near it can rearrange, but the best such structure that was found misses being stable by 0.43 eV where it comes nearest: it has 4 As at 2.63 to 3.15 Å and 1 Mg at 3.21 Å, where Sn had 4 As at 2.61 Å, and lies 1.0 Å off the site.", "These energies put the crystal 23 meV per atom above its competing phases of other formulas, which is within the functional's error, so it is taken as level with them, which narrows the chemical potentials' range or fixes them.", "At a charge of 0 the defect can capture a hole from the valence-band top, which frees 1.11 eV. The atoms then move, by 2.0 amu^½ Å in mass-weighted distance, and give 0.17 eV to phonons, so the emission peaks at 0.94 eV. Of that relaxation, 0.03 eV is the correction for the cell's size, mostly for the ions' polarisation beyond it. The motion and its forces are only those within the cell. By the forces that set off that motion, the phonons' mean energy is 26 meV, and so the Huang–Rhys factor is 6.6. That makes the band 0.16 eV wide at half its height in the cold, and 0.23 eV at 300 K. The two states' parabolas cross 1.3 eV up, which is the classical barrier to capture without light. Any error in HSE06's gap passes into these energies. Stiff modes rule the phonons' mean energy, so the Huang–Rhys factor is a lower bound. In our tests in GaN, this method's emission peaks were 0.15 to 0.9 eV too low.", "The remaining notes are on the crystal's structure and ground state.", "At its size, the gap in r²SCAN+rVV10 is typically 20 to 40% too narrow, by our tests, and can be under half the real one."], "on_the_method": {"known_error": "Twenty donors' levels were 0.15 eV from measured ones on average, but the seven deeper than 0.1 eV were 0.4 off and the worst 1.4; formation energies were 0.5 eV off for Schottky and Frenkel pairs, nearly all in halides, and a like calculation of neutral oxygen vacancies was 0.8 eV off."}}, "run_times": {"this_property": ["Our DFT code, r²SCAN single point, 2 runs (8 atoms): 7 s (200 k-points) and 8 s (4×4×4 k-mesh) on 4 vCPUs.", "Our DFT code, r²SCAN single point with band energies, 2 runs (8 atoms, 128 k-points): 10 s (bands at 8 k-points) and 16 s (bands at 97 k-points) on 4 vCPUs.", "Our DFT code, HSE06 single point with band energies (8 atoms, 75 k-points, bands at 2 k-points): 49 s on 16 vCPUs (AMD EPYC).", "Our DFT code, r²SCAN single point with band energies (8 atoms, 5×5×5 k-mesh, bands at 4 k-points): 8 s on 4 vCPUs (Intel Xeon 6975P-C).", "Our DFT code, r²SCAN DFPT Γ-point phonons, permittivity and Born charges with their ground state (8 atoms, 128 k-points, 9×9×9 k-mesh for the density and further k-points of its own for the field's response): 9.2 min on 4 vCPUs (Intel Xeon Platinum 8259CL).", "pydefect, finite-size charge corrections, 12 runs: 2 to 3 s each on 4 vCPUs (AMD EPYC), summing to 29 s.", "Its runs, timed or not, include those on the perfect crystal, and any on an element, but not those behind its hull of competing phases."]}}